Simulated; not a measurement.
{"formula": "LuNbO4", "space_group": "P2/c", "property": "lattice thermal conductivity", "of": {"temperature_K": 600}, "method": {"name": "the phonons' Boltzmann equation with three-phonon, four-phonon and isotope scattering, and wave-like tunnelling between branches, on forces from r²SCAN", "program": "The DFT code, phono3py 4.13 and FourPhonon 1.3, with our own scripts for the force constants", "known_error": "In our test of r²SCAN near 300 K on 7 crystals with such strongly damped phonons, it was typically a factor of 1.4 from the measured value, and mostly too low."}, "notes": ["The crystal is taken as perfectly ordered, and any mixing of its elements on one kind of site, as in a solid solution, would usually lower the conductivity, and greatly if their masses differ widely.", "The conductivity is a mean over directions, for the perfect lattice as it is at 0 K, whether or not that survives to this temperature.", "The force constants were fitted to the forces in 118 randomly displaced supercells, with Born charges found by perturbation theory with r²SCAN.", "The strongest bonds set the cubic forces' share, which says little of a loosely held atom.", "The carriers' medians are weighted by the heat that each mode carries, and that of the free path needn't be the product of the other two. These medians follow whichever modes still carry the heat, so more scattering can raise them.", "Branches are counted from the lowest at each wavevector.", "The phonons' mesh has 729 wavevectors, and a listed mode's share of the heat is that of all its equivalent wavevectors together. The modes nearest Γ also stand for the longer waves that the mesh misses, so their shares, and those of the lowest frequencies, depend on the mesh.", "Tunnelling between branches is in the conductivity, and is left out of the shares of the heat and of the medians.", "An element's sites are numbered in the order in which the structure lists them.", "Wavevectors q are in the reciprocal axes of the conventional cell.", "The remaining notes are on the crystal's structure and ground state.", "In a wide-gap oxide of Ti, V, Nb, Ta, Mo or W, the gap in r²SCAN is typically 0 to 15% below the measured edge of absorption, by our tests."], "caution": "Some of these results are doubtful; see the notes after them.", "values": {"conductivity_W_per_m_K": 3.1, "conductivity_by_axis_W_per_m_K": {"a": 3.2, "b": 2.6, "c": 3.5}, "principal_conductivities_W_per_m_K": [2.6, 3.1, 3.7], "isotopically_pure_conductivity_W_per_m_K": 3.1, "conductivity_in_100_nm_grains_W_per_m_K": 2.7, "conductivity_by_axis_within_one_100_nm_grain_W_per_m_K": {"a": 2.6, "b": 2.3, "c": 3.0}, "frequency_below_which_heat_is_carried_in_100_nm_grains_cm-1": {"50%": 85, "90%": 461}, "percent_of_heat_by_the_lowest_three_branches_in_100_nm_grains": 61, "lattice_thermal_diffusivity_mm2_per_s": 0.97, "isochoric_heat_capacity_MJ_per_m3_K": 3.24, "heat_carriers": {"median_free_path_nm": 9.7, "median_speed_km_per_s": 2.8, "median_lifetime_ps": 3.0, "percent_of_heat_capacity_that_carries_half_the_heat": 1.1}, "frequency_below_which_heat_is_carried_cm-1": {"50%": 71, "90%": 408}, "percent_of_heat_by_frequency_cm-1": {"0 to 100": 66, "100 to 200": 13, "200 to 300": 6, "300 to 400": 5, "400 to 500": 3, "500 to 600": 1, "600 to 700": 3, "over 700": 3}, "percent_of_heat_by_branch": {"1": 18, "2": 25, "3": 25, "4": 2, "5": 2, "6": 3, "7 to 36": 26}, "modes_that_carry_the_most_heat": [{"branch": 3, "at": "q = (1/9, 0, 0)", "equivalent_wavevectors": 2, "frequency_cm-1": 50, "speed_km_per_s": 6.6, "lifetime_ps": 21, "percent_of_heat": 5.5}, {"branch": 3, "at": "q = (0, 0, 1/9)", "equivalent_wavevectors": 2, "frequency_cm-1": 45, "speed_km_per_s": 6.1, "lifetime_ps": 18, "percent_of_heat": 4.0}, {"branch": 3, "at": "q = (0, 1/9, 1/9)", "equivalent_wavevectors": 4, "frequency_cm-1": 55, "speed_km_per_s": 5.4, "lifetime_ps": 5.9, "percent_of_heat": 1.7}, {"branch": 3, "at": "q = (1/9, 1/9, 0)", "equivalent_wavevectors": 4, "frequency_cm-1": 58, "speed_km_per_s": 5.6, "lifetime_ps": 4.6, "percent_of_heat": 1.5}, {"branch": 2, "at": "q = (1/9, 0, −1/9)", "equivalent_wavevectors": 2, "frequency_cm-1": 35, "speed_km_per_s": 3.3, "lifetime_ps": 23, "percent_of_heat": 1.4}, {"branch": 2, "at": "q = (1/9, 1/9, 1/9)", "equivalent_wavevectors": 4, "frequency_cm-1": 43, "speed_km_per_s": 3.2, "lifetime_ps": 15, "percent_of_heat": 1.3}, {"branch": 2, "at": "q = (1/9, 0, 1/9)", "equivalent_wavevectors": 2, "frequency_cm-1": 38, "speed_km_per_s": 3.4, "lifetime_ps": 23, "percent_of_heat": 1.3}, {"branch": 2, "at": "q = (1/9, 1/9, 0)", "equivalent_wavevectors": 4, "frequency_cm-1": 33, "speed_km_per_s": 3.2, "lifetime_ps": 11, "percent_of_heat": 1.2}], "heat_capacity_weighted_anharmonic_linewidth_percent_of_frequency": 5.1, "cubic_forces_at_classical_thermal_displacements_percent_of_harmonic": 19, "four_phonon_percent_of_heat_carrying_phonons_scattering": 9, "tunnelling_percent_of_conductivity": 19}, "structure": {"cell": {"a": 5.051, "b": 5.358, "c": 5.246, "beta": 95.29}, "sites": [["Lu", "2e", 0, 0.2409, 0.25], ["Nb", "2f", 0.5, 0.7088, 0.25], ["O", "4g", 0.2503, 0.0744, 0.5891], ["O", "4g", 0.2605, 0.4403, 0.9799]], "relaxed_in": "r²SCAN", "starting_structure": "a calculated one from the Materials Project"}, "ground_state": {"method": "r²SCAN", "program": "dft", "energy_above_hull_meV_per_atom": 0, "magnetic_order": "none"}, "notes_on_the_results": {"notes": ["The direction of the lowest principal value lies along b.", "The conductivity would be 9% higher without four-phonon scattering, and 1% lower in the relaxation-time approximation.", "Our own correction for the longest sound waves, which phono3py's mesh samples poorly, gives 10% of the conductivity.", "The grains' walls are taken to scatter every phonon. The conductivity in grains includes 0.59 W/(m K) of tunnelling, which was calculated again with the walls' scattering added to the modes' widths. The values by axis within one grain include tunnelling.", "Tunnelling isn't calculated again for the mean values without four-phonon scattering and with one isotope of each element, but is held at 0.59 W/(m K).", "By the fitted force constants, the lowest optical mode at Γ is 111 cm⁻¹, moving the atoms mostly along b, with 67% of its kinetic energy on Lu, 22% on Nb and 11% on O; and the lowest mode of the waves that double the cell, at q = (1/2, 0, 0), is 61 cm⁻¹, moving the atoms mostly along c, with 69% of its kinetic energy on Lu and 23% on O (12% on O1 and 10% on O2). A mode can be low because its atoms are heavy, so these shares needn't show which atom is held most loosely.", "At 600 K its phonons are strongly damped. Heat then also shifts their frequencies, which is left out, and can change the value by a third or more.", "A separate calculation of its harmonic spectrum, by frozen waves, found no imaginary mode at its own wavevectors."]}, "run_times": {"this_property": ["Drawing of randomly displaced supercells: 2 s on 4 vCPUs (AMD EPYC).", "r²SCAN single point, 32 runs: from 10 s (60 atoms, 2×2×2 k-mesh) to 20 s (60 atoms, 9 k-points) on 16 vCPUs (AMD EPYC), summing to 7.2 min.", "r²SCAN single point, 90 runs: from 15 s (36 atoms, 6 k-points) to 37 s (60 atoms, 6 k-points) on 4 vCPUs (AMD EPYC), summing to 40 min.", "r²SCAN DFPT permittivity and Born charges with their ground state (12 atoms, 72 k-points, further k-points of its own for the field's response): 12 s on 16 vCPUs (AMD EPYC).", "phono3py and FourPhonon, phonon Boltzmann transport with three-phonon scattering and randomly sampled four-phonon processes, after a fit of force constants to given forces (12 atoms, 729 three-phonon q-points): 8.0 min on 16 vCPUs (AMD EPYC).", "Together these used 6.8 vCPU-hours."]}}